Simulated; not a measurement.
{"material": "amorphous SiO₂/largely crystalline HfO₂ with an oxide layer of 75% Mg and 25% Sr", "family": "dipole layers between amorphous silica and largely crystalline hafnia", "design": {"dopant": "Sr", "codopant": "Mg", "share": 75}, "added_cations_1e14_per_cm2": {"Mg": 5.44, "Sr": 1.81}, "method": "Learned potentials made this structure. NEP89 quenched the two films, and PET-MAD relaxed them, and then, with every mass set to 25 u, melted the middle of the stack at 5000 K, held it at 3200 K for 4.5 ps, cooled it to 1400 K in 9 ps and then to 100 K, and relaxed it. r²SCAN at 500 eV (PAW, Γ point, dipole correction) then relaxed it for up to 12 steps, towards 0.12 eV/Å. Atoms tagged 0 stayed where the potentials put them, and those tagged 2 moved as one body. The undoped stacks' and crystalline oxides' values were calculated beforehand in the DFT code, with the same PAW files. A threshold shift is the vacuum step of a blank, which is the same stack with a layer of HfO₂, less this stack's.", "check_against_measurements": "This method missed its check: for six elements, differences between mean shifts were 0.32 V off, where 0.25 was allowed and predicting no change gives 0.44. That supports a large change's direction, and not its size. The other quantities are unchecked. Measured with Sr alone, in other stacks: the most negative of five caps of unknown dose (Kirsch et al., Applied Physics Letters, 2008), whose shifts were 0.25 to 0.6 V in size (Sivasubramani et al., VLSI Symposium 2007).", "limits": "There is no silicon channel, gate metal or fixed charge, and the layer was put at the interface by hand. The potentials have no explicit long-range electrostatics. PET-MAD's energies favour large dipoles more than r²SCAN's do, so it probably exaggerates differences between layers. The slab's free faces can set its gap. The melt's height is fixed by an assumed volume for each oxide, which the added thickness mostly repeats.", "note": "This is one small glass. Its step scatters from glass to glass by 0.6 to 1.2 V, depending on the layer, so only the mean of many is a prediction. A state's shares are as the DFT code divides it among the atoms, and another division would give other shares.", "zero_of_the_shifts": "The blank only adds HfO₂ to HfO₂, which should shift nothing, yet its vacuum step lies 0.26 ± 0.05 V from that of the stack with no layer, for an unknown cause. So the zero of these shifts is unsure by about that much, and those from the blank were mostly more negative than the measured ones.", "threshold_shift_of_all_cells_V": {"mean": -0.595, "standard_error": 0.08, "cells": 128, "mean_from_the_stack_with_no_layer": -0.33}, "r2SCAN": {"vacuum_step_hafnia_less_silica_eV": -0.512, "slab_gap_eV": 4.389, "highest_filled_state_shares": {"O": 0.94, "Si": 0.0, "Hf": 0.04, "Mg": 0.02, "Sr": 0.0}, "lowest_empty_state_shares": {"O": 0.39, "Si": 0.0, "Hf": 0.6, "Mg": 0.0, "Sr": 0.0}, "threshold_shift_V": -1.165, "largest_force_left_eV_per_angstrom": 0.07, "dopants": {"Mg": {"effective_coordination_number": 3.93, "oxygen_bond_angstrom": 1.985, "share_of_its_oxygens_on_Si": 0.44, "share_of_its_oxygens_on_Hf": 0.56}, "Sr": {"effective_coordination_number": 4.89, "oxygen_bond_angstrom": 2.48, "share_of_its_oxygens_on_Si": 0.55, "share_of_its_oxygens_on_Hf": 0.45}}, "Si_O_Si_bridges": 44, "oxygens_on_one_Si": 8, "O_O_bonds": 0}, "structure_from_the_learned_potentials": {"cell_angstrom": [10.5, 10.5, 28.0], "elements": "O O O O Si O O Si Si Si O O Si O O O O Si Si O O O O O Si Si O Si O O O O O Si Si Si O Si Si Si Si O O O O O O Si O O O O O O O O O O Si Si Si O O Si O O Si O O O Si O O O Hf O O Hf O O O Hf O O Hf O Hf Hf O O O O Hf Hf Hf O O O Hf Hf O O O O O O O Hf Hf Hf Hf O O Hf Hf O O O O Hf O O Hf Hf O Hf O Hf O O O Hf O O O O O O Hf O O O O O Mg Mg O Mg Sr O O O O O Mg Mg Sr O Mg O", "tags": "0100101111100111011011101001101010000000011100100110101000010000011011102121121212222122211211122112222222111111122211111211211212121212222212111111111111111111", "positions_angstrom": [[6.782, 2.084, 7.419], [9.299, 8.17, 10.833], [2.41, 1.189, 8.216], [6.141, 0.869, 5.179], [1.03, 5.979, 12.044], [6.708, 7.78, 6.448], [4.785, 8.905, 10.27], [10.368, 2.02, 10.768], [10.133, 5.013, 9.656], [5.788, 3.739, 14.025], [2.288, 3.16, 12.328], [4.824, 8.987, 5.3], [7.979, 6.825, 6.866], [5.47, 0.009, 12.327], [4.761, 6.267, 9.579], [0.742, 5.874, 10.471], [10.348, 5.186, 8.101], [2.36, 0.462, 9.651], [8.387, 7.265, 9.793], [9.706, 1.882, 7.822], [1.194, 1.214, 10.451], [8.484, 6.565, 12.763], [8.708, 5.673, 10.028], [5.014, 4.557, 7.616], [5.035, 10.427, 10.798], [10.426, 5.354, 6.486], [1.465, 5.712, 6.034], [0.86, 3.201, 13.135], [2.077, 9.403, 9.288], [2.702, 5.34, 8.312], [10.247, 3.476, 10.111], [10.083, 3.88, 5.929], [0.243, 4.733, 12.814], [9.359, 0.531, 8.656], [7.016, 2.098, 5.806], [4.957, 0.007, 5.908], [5.346, 5.989, 5.358], [6.513, 0.741, 8.276], [1.21, 9.049, 7.94], [5.143, 7.518, 5.968], [9.977, 2.309, 6.275], [6.898, 7.544, 10.224], [10.25, 2.206, 12.38], [2.634, 5.708, 12.188], [9.336, 6.486, 5.99], [7.905, 10.429, 8.295], [3.617, 0.677, 10.591], [2.366, 6.455, 7.185], [0.948, 1.643, 5.94], [5.298, 4.487, 15.372], [6.061, 0.811, 9.835], [7.331, 5.355, 7.055], [7.222, 4.371, 13.576], [8.602, 1.874, 5.466], [3.817, 3.993, 10.278], [1.222, 7.476, 7.73], [6.362, 3.542, 5.406], [3.753, 7.246, 6.831], [2.174, 0.802, 6.62], [5.337, 7.407, 10.587], [5.979, 4.816, 6.336], [10.334, 9.829, 8.215], [5.356, 10.391, 7.505], [4.13, 4.898, 8.933], [1.809, 9.721, 6.592], [8.818, 9.028, 13.483], [3.422, 4.255, 11.863], [3.577, 0.885, 5.8], [9.208, 1.02, 10.222], [4.7, 4.242, 12.83], [9.348, 7.882, 12.478], [8.545, 7.534, 8.185], [7.791, 5.534, 20.994], [2.214, 3.55, 17.514], [2.539, 6.653, 21.291], [7.452, 4.43, 17.535], [4.718, 1.749, 16.955], [9.541, 1.402, 21.292], [7.719, 6.923, 17.123], [7.789, 8.06, 20.802], [2.387, 9.225, 18.453], [4.289, 4.069, 22.391], [4.281, 2.813, 20.808], [6.04, 8.026, 22.754], [2.539, 1.404, 21.292], [6.291, 6.927, 14.974], [6.041, 6.652, 21.286], [4.288, 9.319, 22.389], [2.542, 5.219, 22.821], [0.813, 1.186, 17.088], [9.509, 9.335, 19.04], [0.786, 8.06, 20.805], [7.67, 8.217, 18.697], [2.333, 9.874, 16.364], [4.274, 2.734, 18.57], [6.042, 5.218, 22.814], [0.787, 2.81, 20.81], [6.041, 9.507, 18.705], [6.038, 0.222, 16.974], [6.04, 1.402, 21.291], [9.54, 2.774, 22.762], [2.537, 8.026, 22.76], [6.039, 10.466, 22.817], [2.54, 10.468, 22.818], [4.289, 0.287, 20.998], [7.789, 2.81, 20.806], [9.843, 3.878, 18.307], [9.292, 5.62, 17.399], [7.92, 2.8, 18.6], [0.854, 2.521, 18.648], [4.289, 8.288, 18.597], [4.561, 4.604, 18.004], [2.362, 5.655, 15.478], [0.789, 9.315, 22.389], [7.79, 9.314, 22.387], [9.54, 10.465, 22.819], [6.005, 6.952, 19.108], [2.613, 1.675, 19.229], [4.298, 9.549, 16.907], [9.528, 0.065, 17.504], [9.408, 6.799, 19.135], [7.79, 0.285, 21.0], [2.74, 5.553, 17.366], [5.984, 5.778, 16.778], [9.539, 8.023, 22.757], [0.739, 8.075, 18.678], [7.898, 1.45, 17.142], [7.791, 4.068, 22.387], [6.102, 1.962, 19.154], [9.539, 5.217, 22.816], [0.782, 6.445, 17.433], [0.79, 4.067, 22.393], [0.316, 9.091, 16.846], [6.039, 2.778, 22.759], [2.609, 6.795, 19.151], [0.79, 0.284, 20.999], [0.792, 5.532, 21.0], [2.538, 2.777, 22.764], [9.542, 6.651, 21.287], [4.281, 8.062, 20.804], [9.562, 1.494, 19.14], [4.289, 5.536, 20.999], [7.94, 9.426, 16.919], [9.686, 5.842, 15.472], [2.115, 2.358, 15.844], [6.642, 6.251, 13.136], [5.204, 7.024, 12.129], [9.024, 5.064, 13.871], [7.653, 0.736, 13.129], [2.17, 8.429, 15.117], [4.282, 6.941, 17.022], [0.457, 7.338, 12.743], [2.936, 0.771, 15.059], [0.788, 2.969, 14.664], [0.849, 6.982, 15.434], [4.691, 0.616, 14.121], [3.899, 7.049, 14.283], [6.258, 10.174, 15.058], [7.455, 8.51, 15.184], [5.85, 2.164, 14.035]]}, "structure_after_r2SCAN": {"cell_angstrom": [10.5, 10.5, 28.0], "elements": "O O O O Si O O Si Si Si O O Si O O O O Si Si O O O O O Si Si O Si O O O O O Si Si Si O Si Si Si Si O O O O O O Si O O O O O O O O O O Si Si Si O O Si O O Si O O O Si O O O Hf O O Hf O O O Hf O O Hf O Hf Hf O O O O Hf Hf Hf O O O Hf Hf O O O O O O O Hf Hf Hf Hf O O Hf Hf O O O O Hf O O Hf Hf O Hf O Hf O O O Hf O O O O O O Hf O O O O O Mg Mg O Mg Sr O O O O O Mg Mg Sr O Mg O", "tags": "0100101111100111011011101001101010000000011100100110101000010000011011102121121212222122211211122112222222111111122211111211211212121212222212111111111111111111", "positions_angstrom": [[6.782, 2.084, 7.419], [9.453, 8.149, 10.75], [2.41, 1.189, 8.216], [6.141, 0.869, 5.179], [1.217, 5.904, 11.964], [6.708, 7.78, 6.448], [4.807, 8.858, 10.194], [10.405, 2.006, 10.754], [10.15, 4.989, 9.653], [6.046, 3.62, 13.835], [2.442, 3.06, 12.284], [4.824, 8.987, 5.3], [7.979, 6.825, 6.866], [5.596, -0.147, 12.258], [4.812, 6.256, 9.542], [0.814, 5.808, 10.419], [10.348, 5.186, 8.101], [2.392, 0.442, 9.648], [8.459, 7.263, 9.786], [9.706, 1.882, 7.822], [1.223, 1.202, 10.428], [8.734, 6.519, 12.658], [8.732, 5.663, 10.018], [5.014, 4.557, 7.616], [5.071, 10.363, 10.768], [10.426, 5.354, 6.486], [1.465, 5.712, 6.034], [1.021, 3.125, 13.095], [2.09, 9.391, 9.277], [2.702, 5.34, 8.312], [10.24, 3.447, 10.087], [10.083, 3.88, 5.929], [0.452, 4.663, 12.754], [9.359, 0.531, 8.656], [7.016, 2.098, 5.806], [4.957, 0.007, 5.908], [5.346, 5.989, 5.358], [6.513, 0.741, 8.276], [1.21, 9.049, 7.94], [5.143, 7.518, 5.968], [9.977, 2.309, 6.275], [6.982, 7.599, 10.219], [10.344, 2.185, 12.364], [2.812, 5.621, 12.069], [9.336, 6.486, 5.99], [7.905, 10.429, 8.295], [3.646, 0.618, 10.599], [2.366, 6.455, 7.185], [0.948, 1.643, 5.94], [5.645, 4.342, 15.219], [6.062, 0.808, 9.825], [7.331, 5.355, 7.055], [7.441, 4.271, 13.296], [8.602, 1.874, 5.466], [3.895, 3.918, 10.213], [1.222, 7.476, 7.73], [6.362, 3.542, 5.406], [3.753, 7.246, 6.831], [2.174, 0.802, 6.62], [5.414, 7.39, 10.537], [5.979, 4.816, 6.336], [10.334, 9.829, 8.215], [5.356, 10.391, 7.505], [4.13, 4.898, 8.933], [1.809, 9.721, 6.592], [9.104, 8.981, 13.383], [3.566, 4.156, 11.813], [3.577, 0.885, 5.8], [9.231, 1.003, 10.23], [4.876, 4.129, 12.722], [9.603, 7.831, 12.383], [8.545, 7.534, 8.185], [8.224, 5.288, 20.755], [2.63, 3.33, 17.315], [2.973, 6.407, 21.052], [7.869, 4.207, 17.317], [5.129, 1.559, 16.698], [9.975, 1.155, 21.053], [8.153, 6.709, 16.925], [8.222, 7.814, 20.563], [2.783, 9.005, 18.259], [4.723, 3.823, 22.152], [4.714, 2.566, 20.569], [6.473, 7.779, 22.515], [2.972, 1.158, 21.053], [6.681, 6.762, 14.823], [6.475, 6.405, 21.047], [4.722, 9.072, 22.15], [2.976, 4.973, 22.582], [1.227, 0.942, 16.884], [9.919, 9.11, 18.838], [1.22, 7.813, 20.566], [8.085, 7.994, 18.481], [2.694, 9.708, 16.192], [4.687, 2.511, 18.333], [6.476, 4.971, 22.576], [1.221, 2.564, 20.571], [6.44, 9.262, 18.511], [6.445, 0.036, 16.827], [6.474, 1.156, 21.052], [9.974, 2.528, 22.524], [2.97, 7.78, 22.521], [6.473, 10.22, 22.578], [2.974, 10.222, 22.58], [4.722, 0.041, 20.76], [8.222, 2.563, 20.568], [10.261, 3.632, 18.08], [9.706, 5.388, 17.2], [8.351, 2.572, 18.363], [1.272, 2.28, 18.434], [4.679, 8.075, 18.373], [4.972, 4.392, 17.826], [2.716, 5.434, 15.267], [1.223, 9.069, 22.15], [8.224, 9.068, 22.149], [9.974, 10.218, 22.58], [6.421, 6.696, 18.847], [3.041, 1.433, 18.988], [4.686, 9.374, 16.704], [9.93, -0.166, 17.296], [9.834, 6.565, 18.916], [8.224, 0.039, 20.762], [3.142, 5.33, 17.149], [6.397, 5.591, 16.646], [9.972, 7.777, 22.518], [1.143, 7.844, 18.46], [8.338, 1.25, 16.897], [8.225, 3.822, 22.148], [6.526, 1.682, 18.887], [9.972, 4.971, 22.578], [1.191, 6.209, 17.233], [1.224, 3.82, 22.155], [0.697, 8.853, 16.648], [6.472, 2.531, 22.52], [3.027, 6.563, 18.923], [1.224, 0.037, 20.76], [1.225, 5.286, 20.762], [2.972, 2.53, 22.525], [9.975, 6.405, 21.048], [4.715, 7.816, 20.566], [9.981, 1.255, 18.911], [4.722, 5.29, 20.761], [8.322, 9.221, 16.737], [10.052, 5.68, 15.283], [2.422, 2.198, 15.632], [6.885, 6.165, 12.942], [5.363, 6.944, 12.06], [9.198, 4.982, 13.749], [7.853, 0.603, 12.925], [2.527, 8.265, 14.949], [4.662, 6.734, 16.805], [0.697, 7.292, 12.63], [3.231, 0.62, 14.884], [0.975, 2.834, 14.613], [1.218, 6.803, 15.261], [5.004, 0.486, 14.076], [4.268, 6.914, 14.227], [6.639, 10.053, 14.895], [7.815, 8.366, 14.993], [6.115, 2.048, 13.81]]}, "run_times": ["melt and quench of 2 cells with the learned potential PET-MAD, 64 runs (160 atoms): 2,382 to 5,599 s each on 4 vCPUs (AMD EPYC, Intel Xeon).", "r²SCAN relaxation, 128 runs (160 atoms): 110 to 929 s each on 16 vCPUs (AMD EPYC, Intel Xeon).", "HSE06 single point, 4 runs (160 atoms): 426 to 671 s each on 16 vCPUs (AMD EPYC)."]}